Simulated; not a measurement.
{"formula": "Cs2In7Bi", "space_group": "P-4m2", "property": "optical response and colour of a metal", "method": {"name": "r²SCAN", "program": "dft", "known_error": "In our tests on 21 metals, its reflectance near 633 nm missed the measured one by 4 percentage points in the median, but by 19 to 28 in copper, TiN and AuAl₂, and in an earlier test by 38 in VN."}, "notes": ["The spectrum is that of independent particles, without local fields or spin–orbit coupling. The free electrons' damping isn't calculated, but taken as 0.1 eV. The transitions between bands are smeared by 0.1 eV, and their lifetimes, which would smooth peaks and dips, are left out.", "A reflectance is a flat surface's at normal incidence, and the colour is that of its mirror reflection in daylight. They and ε are means over polarisations. The film is free-standing and has that mean ε, and the sunlight is AM1.5G. The sphere is far smaller than the wavelength, and a value for a range is a mean over photon energy. The dip is the lowest clear local minimum from 390 to 750 nm, and its place is only rough.", "The lowest plasmon is taken as the first energy at which ε₁ rises through zero with an ε₂ under 2, or under 5 if that zero is sharp. The strongest peak of energy loss can lie far higher. Over 8 eV ε₁ often grazes zero, so the plasmon can be many eV wide, and another zero could have counted. Its energy hasn't been tested against measurement."], "values": {"unscreened_plasma_energy_of_free_electrons_eV": 3.5, "least_unscreened_plasma_energy_over_polarisations_eV": 1.33, "polarisation_of_plasmon_and_onset": "across c", "lowest_plasmon_eV": 9.22, "interband_onset_eV": null, "reflectance_percent": {"450 nm": 49, "550 nm": 52, "633 nm": 59, "650 nm": 58}, "permittivity_at_633_nm": {"ε1": -2.9, "ε2": 20}, "dip_in_reflectance": {"wavelength_nm": 440, "reflectance_percent": 48}, "interband_ε2": {"0.5 eV": 46, "0.75 eV": 27, "1 eV": 21, "1.25 eV": 18, "1.5 eV": 17, "2 eV": 19, "3 eV": 14, "5 eV": 3.6}, "plasmonic_quality_−ε1/ε2_at_633_nm": 0.15, "colour_CIELAB": {"L*": 78, "a*": 4, "b*": 4, "C*": 5}, "sunlight_absorbed_by_an_opaque_piece_percent": 43, "daylight_through_a_10_nm_film_percent": 28, "width_of_hyperbolic_range_eV": 0.0, "absorption_of_a_small_sphere_in_water_um2_per_um3": {"400 to 700 nm": 18, "700 to 1350 nm": 5.8}, "mean_interband_ε2_from_800_to_2500_nm": 24}, "structure": {"cell": {"a": 5.225, "c": 12.381}, "sites": [["Cs", "2g", 0, 0.5, 0.2487], ["In", "1a", 0, 0, 0], ["In", "1b", 0.5, 0.5, 0], ["In", "1c", 0.5, 0.5, 0.5], ["In", "2g", 0, 0.5, 0.6356], ["In", "2g", 0, 0.5, 0.8748], ["Bi", "1d", 0, 0, 0.5]], "relaxed_in": "r²SCAN", "starting_structure": "a calculated one from the Alexandria database"}, "ground_state": {"method": "r²SCAN", "program": "dft", "energy_above_hull_meV_per_atom": 22, "magnetic_order": "none"}, "notes_on_the_results": {"notes": ["The free electrons' plasma energy is 3.50 eV (4.2 across c and 1.3 along c). The plasmon is given for light polarised across c, where the crystal conducts best. With the transitions between bands, the lowest plasmon lies at 9.22 eV, where that polarisation's ε₁ rises through zero and ε₂, with the free electrons' part, is 0.45.", "Up to 8 eV, the mean ε₂ of the transitions between bands has a local peak of 22 at 1.8 eV. For light polarised across c, the ε₂ of the transitions between bands is already over 1 at 0.3 eV, the lowest energy that is looked at, so no onset is given. A clear window, in which it stays under 1 just above the plasmon, is looked for only where the plasmon lies under 5 eV.", "At 633 nm, by axis, ε is −6.4 + 16i across c and 4.0 + 28i along c. Depending on the polarisation, it reflects 59% across c and 57% along c, a contrast of 3 points by the unrounded values.", "The absorption of a small sphere of it in water has no strong, clear peak between 0.5 and 5 eV, but rises to 149 μm² per μm³ by 5 eV. The sphere's plasmon needs ε₁ near −3.5 and a small ε₂.", "From 0.3 eV, the lowest energy that is looked at, to 2.46 eV, ε₁ is negative for one polarisation and positive for another. But to count as hyperbolic it has to be larger in size than ε₂ in both, and no such range is 0.05 eV wide. Within that stretch it comes nearest at 0.96 eV, where ε is −15 + 27i across c and 8.2 + 14i along c."]}, "run_times": {"this_property": ["r²SCAN single point with independent-particle optics (10 atoms, 196 k-points, 98-point k-mesh for the optics, 153 bands, k·p interpolation between the k-points): 2.3 min on 4 vCPUs (Intel Xeon)."]}}